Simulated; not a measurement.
{"property": "adsorption energy", "adsorbate": "NEtMe2", "adsorbate_name": "ethyldimethylamine", "adsorbate_formula": "C4H11N", "surface": "bare Cu(111)", "series": ["Adsorption of NEtMe2 on the metals, nitrides and oxides that meet in selective deposition, changing the surface"], "definition": "The energy of the slab with one adsorbate, less those of the relaxed clean slab and the free adsorbate, so that a negative one means binding. It has no zero-point, thermal or spin–orbit term.", "method": "Plane-wave PAW DFT, with a dipole correction and Gaussian smearing of 0.2 eV, extrapolated to none. r²SCAN+rVV10 relaxed the slabs at a cutoff of 570 eV with a shifted 2×2 mesh, and their energies are single points with a shifted 4×4 mesh. rev-vdW-DF2 and vdW-DF2 each relaxed the lowest structure and its references again, with no search of its own (so a looser form may be lower in it) and with the slab scaled to its own lattice, at 510 eV (570 for vdW-DF2). The free adsorbate is in a box, at Γ with 0.01 eV of smearing, relaxed from a conformer that the learned potential OrbMol chose. The DFT code's cutoffs are the middle of a smooth edge, and its single points have its search for lower electronic states. The slab's runs have no spin.", "slab": "The slab was cut from the bulk crystal, with 4 atomic layers. The lowest 2 are held at the bulk's places. Its cell has 64 Cu, and one adsorbate on one side, which is 1.14 per nm².", "search": "The learned potential PET-MAD with D3 and another learned potential proposed poses from 240 starts and 48 further moves. DFT took a few steps in 9 trials, and went on to relax 3. The search was for the whole molecule, and didn't look for its reactions, whose products may lie much lower. Starts were put in contact, so a barrier may lie between the gas and a structure here.", "known_errors": "Against 16 measured energies of NH₃ and small organic molecules on Cu, Ag, Au and Pt, r²SCAN+rVV10 failed our check. It missed them by 0.22 eV on average (31% of their mean), always binding too strongly, and changes between like cases by 0.22 eV (42%). The other methods' errors in the energies were 11% in rev-vdW-DF2, 34% in vdW-DF2 and 55% in RPBE (4 cases). Against the RPA on its own structures, on Cu, Ru, Mo and TiN, r²SCAN+rVV10 bound molecules more strongly by 0.42 eV on average (44%, in 38 cases), and atoms and radicals by 0.45 eV (12%, in 17). rev-vdW-DF2 did so by 21% and 13%. In 70 random cases, two searches that were at least as thorough as this one differed by over 0.05 eV in five (by up to 1.2 eV, or about 50%), and in a sixth only one of them found a minimum with the molecule whole. So a lower structure is missed in a few per cent or more. In 25 cases, 1.3 to 2 times the area moved the energy by 0.02 eV on average (1%), and 0.19 at most. On ten metallic faces two more held layers moved CO's and O's energies by 0.06 eV on average (2%), and by 0.13 at most.", "adsorption_energy_eV": {"r²SCAN+rVV10": -1.03, "rev-vdW-DF2": -0.8, "vdW-DF2": -0.59}, "agreement": "The 3 functionals agree on the sign. They span 0.44 eV, or 43% of r²SCAN+rVV10's value.", "log10_of_the_desorption_rate_per_s": {"about": "Only an estimate, which takes the binding energy for the barrier. Its prefactor of 1e16 per second is assumed, and could be off by two or three powers of ten. Each 0.1 eV of error in the energy is about another, and r²SCAN+rVV10 mostly binds too strongly, so the true rate is probably higher, and may lie outside the range. A reaction may come first.", "150 °C": {"r²SCAN+rVV10": 4, "range_over_the_functionals": [4, 9]}, "300 °C": {"r²SCAN+rVV10": 7, "range_over_the_functionals": [7, 11]}}, "in_r²SCAN+rVV10": {"geometry": {"about": "A bond here is a distance within 0.4 Å of the sum of two covalent radii, or 0.3 Å with H.", "binding": "Its N is bonded to 1 Cu of the surface.", "bonds_to_the_surface": {"adsorbate N (which had bonds to 3 C) to surface Cu": {"ang": [2.23], "bond_index_ICOBI": [0.16]}}, "height_of_its_lowest_N_over_the_outermost_Cu_ang": 2.46, "its_most_changed_bonds_free_and_adsorbed_ang": {"C–N": [[1.458, 1.488], [1.451, 1.473], [1.451, 1.472]]}, "angles_free_and_adsorbed_deg": {"at its bonded N": [[110.1, 110.2, 112.0], [106.9, 107.9, 110.7]]}, "largest_move_in_the_slab_but_for_H_ang": {"Cu": 0.24}, "shortest_distance_to_its_periodic_images_ang": 4.95}, "parts_of_the_energy_eV": {"straining_the_slab": 0.13, "straining_the_adsorbate": 0.09, "between_its_periodic_images_without_the_slab": 0.0, "joining_the_two_in_those_shapes": -1.25}, "rVV10's_term_within_the_whole_eV": -0.49, "bader_charges_e": {"net_on_the_adsorbate's_atoms": 0.03, "at_its_closest_bonds_before_and_after": {"adsorbate N (which had bonds to 3 C)": [-1.03, -1.02], "surface Cu": [-0.03, 0.15]}}, "dipole_of_the_free_adsorbate_debye": 0.47, "work_function_clean_and_covered_eV": [4.93, 3.61], "d_band_centre_of_the_clean_site_from_the_fermi_level_eV": {"Cu": -2.6}, "other_relaxed_structures": [{"binding": "Its H is near enough to the surface's Cu for a long or partial bond.", "closest_bonds": ["adsorbate H (which had bonds to 1 C) to surface Cu, 1.99 Å"], "energy_from_the_same_zero_eV": -0.77}], "structure": {"about": "In Å, from the slab's nearest atom, with z along the outward normal.", "cell_ang": [[10.07, 0.0, 0.0], [-5.035, 8.721, 0.0], [0.0, 0.0, 27.0]], "adsorbate": ["C -0.27 0.06 3.14", "C -1.51 0.93 3.12", "N -1.34 2.27 2.49", "C -2.52 3.07 2.87", "C -0.15 2.94 3.02", "H 0.20 0.01 2.15", "H -0.55 -0.96 3.41", "H 0.48 0.41 3.84", "H -2.33 0.44 2.58", "H -1.85 1.09 4.16", "H -2.46 4.06 2.40", "H -3.43 2.58 2.52", "H -2.57 3.19 3.96", "H -0.18 2.99 4.12", "H 0.76 2.43 2.70", "H -0.11 3.96 2.63"], "nearest_atoms_of_the_slab": ["Cu 0.00 0.00 0.00", "Cu -1.27 2.19 0.26", "Cu -2.54 4.39 -0.01", "Cu -3.81 2.18 0.00", "Cu -2.55 0.00 0.01", "Cu -0.01 4.39 0.00", "Cu 1.27 2.19 0.00", "Cu 2.51 0.01 0.02", "Cu 1.25 -2.17 0.02", "Cu -1.27 -2.17 0.02", "Cu -5.05 4.37 0.01", "Cu -1.27 6.56 0.03", "Cu 2.51 4.37 0.02", "Cu -5.05 0.01 0.03", "Cu -6.31 2.19 0.03"]}}, "as_the_other_functionals_relaxed_it": {"rev-vdW-DF2": {"lattice_longer_by_percent": 1.3, "bond_from_its_N_to_Cu_ang": 2.28}, "vdW-DF2": {"lattice_longer_by_percent": 5.4, "binding": "Its N is near enough to the surface's Cu for a long or partial bond.", "distance_from_its_N_to_Cu_ang": 2.57}}, "orbital_levels_from_the_vacuum_eV": {"about": "An empty level within 1.2 eV of the vacuum is left out.", "r²SCAN+rVV10": {"free_adsorbate": {"highest_filled": -5.1}}}, "runs_below": "They are those on the slab with its adsorbate, and any that ran out of memory. The references' had like inputs, and are left out with their warnings. The first steps were stopped after six on purpose, which the DFT code can call a failure.", "run_times": ["relaxations with a learned potential, and not DFT (80 atoms): 17 s on one shared H100.", "search for poses with the learned potential PET-MAD-S 1.6.0 and D3 (80 atoms): 1,274 s on 16 vCPUs (AMD EPYC).", "r²SCAN+rVV10 first steps from several poses in the DFT code, 3 runs (80 atoms): 324 to 1,231 s each on 8 vCPUs (AMD EPYC, Intel Xeon).", "r²SCAN+rVV10 relaxation, 2 runs (80 atoms): 79 to 103 s each on 8 vCPUs (AMD EPYC, Intel Xeon).", "r²SCAN+rVV10 single point, 3 runs (80 atoms): 317 to 632 s each on 16 vCPUs (AMD EPYC).", "rev-vdW-DF2 relaxation (80 atoms): 646 s on 8 vCPUs (AMD EPYC).", "rev-vdW-DF2 single point (80 atoms): 54 s on 16 vCPUs (AMD EPYC).", "vdW-DF2 relaxation (80 atoms): 948 s on 8 vCPUs (AMD EPYC).", "vdW-DF2 single point (80 atoms): 124 s on 16 vCPUs (AMD EPYC)."]}